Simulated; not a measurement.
{"formula": "Rh5Pt12Ag", "space_group": "C2/m", "property": "plasma frequency and Fermi velocity", "method": {"name": "r²SCAN", "program": "The DFT code and BoltzTraP2 26.3.1", "known_error": "In our tests on 28 metals, its plasma frequencies missed the measured ones by 13% in the median and were mostly too high, most of all in the magnets Fe and FeSn, at 1.7 and 2.6 times the measured."}, "notes": ["BoltzTraP2 interpolated the bands from 14137 irreducible k-points. The sums over the Fermi surface are at 300 K, without spin–orbit coupling. The plasma frequency is Drude's, unscreened. All electrons are taken to have one mean free path λ, which isn't calculated. Correlations that make electrons heavier are left out.", "These are the figures of the magnetic order that is given, and can change much with that order.", "The remaining notes are on the crystal's structure and ground state.", "The magnetic orders were compared without spin–orbit coupling, which is strong on Rh, and can change which is lowest.", "r²SCAN can give a metal moments that are too large, or that the real one lacks, and can choose the wrong order."], "caution": "Some of these results are doubtful; see the notes after them.", "values": {"plasma_frequency_eV": 4.72, "rms_fermi_velocity_1e5_m_per_s": 3.28, "resistivity_times_mean_free_path_1e-16_ohm_m2": 8.6, "lowest_plasma_frequency_eV": 4.11, "highest_plasma_frequency_eV": 5.06, "resistivity_times_mean_free_path_along_best_axis_1e-16_ohm_m2": 7.63, "resistivity_times_mean_free_path_along_worst_axis_1e-16_ohm_m2": 10.8, "spin_polarisation_of_current_percent": 33}, "structure": {"cell": {"a": 14.352, "b": 8.311, "c": 4.806, "beta": 109.19}, "sites": [["Rh", "2a", 0, 0, 0], ["Rh", "4i", 0.1668, 0, 0.8339], ["Rh", "4i", 0.3309, 0, 0.6733], ["Pt", "4g", 0, 0.3324, 0], ["Pt", "4h", 0, 0.1619, 0.5], ["Pt", "8j", 0.166, 0.1655, 0.334], ["Pt", "8j", 0.168, 0.334, 0.8347], ["Ag", "2d", 0, 0.5, 0.5]], "relaxed_in": "r²SCAN", "starting_structure": "a calculated one from the Alexandria database"}, "ground_state": {"method": "r²SCAN", "program": "dft", "energy_above_hull_meV_per_atom": 31, "magnetic_order": "ferromagnetic"}, "notes_on_the_results": {"notes": ["The plasma frequency is 5.06 eV along b, 4.94 at 15° from the normal to the bc plane and 4.11 at 15° from c, with a root mean square of 4.72.", "The resistivity times λ is 7.63 × 10⁻¹⁶ Ω m² at 14° from the normal to the bc plane, 7.97 along b and 10.8 at 14° from c, with a harmonic mean of 8.60.", "The mean plasma frequency is 3.85 eV for the majority spin and 2.73 eV for the minority spin, which add in squares. In these sums the two spins have 0.63 and 0.56 states per eV and atom, with root-mean-square velocities of 3.69 and 2.76 × 10⁵ m/s. With one relaxation time, the current's spin polarisation is 33%, in favour of the majority spin.", "These figures aren't quite converged: between the two densest k-meshes that were used, the lowest, the middle and the highest plasma frequency differ by 0.21, 0.22 and 0.20 eV, and their root mean square by 4%."]}, "run_times": {"this_property": ["r²SCAN single point with band energies, 95 runs (18 atoms, 768 k-points, spin-polarised): from 92 s (bands at 227 k-points) to 6.9 min (bands at 262 k-points) on 16 vCPUs, summing to 5.3 h.", "BoltzTraP2, band interpolation and Boltzmann transport, 4 runs (18 atoms): from 11 s (36 bands, 88 irreducible k-points) to 32 s (38 bands, 1,586 irreducible k-points) on 4 vCPUs (AMD EPYC), summing to 79 s.", "BoltzTraP2, band interpolation and Boltzmann transport, 2 runs (18 atoms, 39 bands): 82 s (4,820 irreducible k-points) and 9.8 min (14,137 irreducible k-points) on 32 vCPUs (AMD EPYC).", "Together these used 91 vCPU-hours."]}}